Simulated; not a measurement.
{"formula": "Cs2Ag2TiS4", "space_group": "P4_2/mcm", "property": "the band gap in LAK, TASK, mTASK or HLE17, semilocal stand-ins for a hybrid", "method": {"name": "a meta-GGA made for gaps, starting from the crystal as relaxed in r²SCAN+rVV10", "program": "VASP 6.6.1", "settings": {"functional": "TASK"}, "run_in": "TASK", "in_general": "Each meta-GGA is self-consistent on the ground state's structure and magnetic order, without spin–orbit coupling. Against measured gaps, our mean signed errors for s–p semiconductors and for insulators over 4.5 eV were: TASK +0.1 and −0.5 eV, mTASK +0.4 and +0.5, LAK −0.2 and −2.4, HLE17 −0.3 and −1.7, and r²SCAN −0.6 and −2.5. All were low for oxides with empty d shells, and TASK averaged −0.7 in oxides and fluorides. VASP gives the levels, and our own scripts find the band edges. Any check in GPAW calls Libxc through a wrapper of our own for LAK and HLE17, and makes some of its PAW files afresh."}, "values": {"band_gap_in_TASK_in_eV": 2.24, "excess_of_the_least_direct_gap_over_the_band_gap_in_TASK_in_eV": 0.05}, "structure": {"cell": {"a": 6.005, "c": 13.597}, "sites": [["Cs", "4i", 0.2714, 0.2714, 0], ["Ag", "4e", 0, 0.5, 0.25], ["Ti", "2b", 0, 0, 0.25], ["S", "8o", 0.2158, 0.2158, 0.3513]], "relaxed_in": "r²SCAN+rVV10", "starting_structure": "a measured one from the Crystallography Open Database"}, "notes_on_the_results": {"notes": ["Band gap in TASK, by VASP, on the structure that r²SCAN+rVV10 gave: 2.24 eV, indirect, from M to Γ. The least direct gap is 2.30 eV, at M.", "Band gap in r²SCAN+rVV10 itself, by our DFT code in the ground state: 1.75 eV, indirect, from M to Γ."]}, "run_times": {"this_calculation": ["VASP, TASK ground state and band-edge search (18 atoms, 18 k-points): 7.2 min on 16 vCPUs (Intel Xeon)."]}}